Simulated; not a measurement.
{"formula": "Ag2ZnSiS4", "space_group": "Pc", "property": "point defect", "of": {"defect": "Zn on Ag's site", "site": ["Ag", "2a", 0.234, 0.3205, 0.7475]}, "method": {"name": "r²SCAN supercell at one k-point, searched from several starting structures in PBEsol, corrected for its size, and set against HSE06's band edges", "program": "VASP 6.6.1, with our DFT code for the band edges and the permittivity, and pydefect 0.10.1 for the correction", "known_error": "This sort of defect wasn't checked systematically, but donors' levels deeper than 0.1 eV were 0.4 eV from measured ones on average, and anion vacancies' 0.6 eV; formation energies were 0.5 eV off for Schottky and Frenkel pairs, nearly all in halides, and a like calculation of neutral oxygen vacancies was 0.8 eV off."}, "notes": ["Charges from +1 to −1 were calculated, in a supercell of 64 atoms whose images lie 12.1 Å apart. There, at one mean-value k-point, away from Γ, VASP relaxed eleven defect structures with PBEsol, and then, with r²SCAN, the best at each charge that the defect held. A relaxation stops, often at its first step in the second functional, once it is predicted to gain under 4 meV more in the first or 8 meV in the second, and that gain is counted. One that runs out of steps may have up to 50 meV left. The size correction (after Kumagai and Oba) uses a static permittivity of 8.5 to 8.7 by axis. Of two sites it is on the one that is lowest at a charge of +1, by 0.12 eV in PBEsol. Its other charges were started only there, and on another site its levels may differ.", "Places off the site weren't searched at a charge of +1, and so small an ion may lie lower at one. Only the nearest neighbours are listed, so longer bonds may be left out. HSE06 often makes so wide a gap too narrow, by a few tenths of an eV or, in the widest, by over 2 eV, so levels may lie further from one edge or both than is given, and one just inside the true gap may be missed. The edges' error also passes into the formation energies of charged states, and of those with a shallow or localised carrier.", "The remaining notes are on the crystal's structure and ground state.", "r²SCAN puts Cu's and Ag's filled d levels too high, so such a compound's gap is typically 0.6 to 1.1 eV too narrow, and can close."], "caution": "Some of these results are doubtful; see the notes after them.", "values": {"host_band_gap_eV": 2.95, "stable_charges": null, "transition_levels": [{"charges": "+1/0", "above_valence_band_eV": null, "below_conduction_band_eV": null}, {"charges": "0/-1", "above_valence_band_eV": null, "below_conduction_band_eV": null}], "formation_energy_with_fermi_level_at_valence_band_top_eV": {"+1": -0.79, "0": null, "-1": 5.03}, "formation_energy_with_fermi_level_in_mid_gap_eV": 0.69, "growth_for_these_energies": {"favours_the_defect": "most", "chemical_potentials_from_elements_at_0_K_eV": {"Zn": -1.29, "Ag": 0.0}, "in_equilibrium_with": ["elemental Ag", "solid SiS₂ from the Materials Project", "solid ZnS from the Materials Project"]}, "opposite_growth": {"chemical_potentials_from_elements_at_0_K_eV": {"Zn": -2.09, "Ag": -0.28}, "in_equilibrium_with": ["elemental S", "solid SiS₂ from the Materials Project", "solid Ag₁₀Si₃S₁₁ from the Materials Project"], "adds_to_formation_energy_eV": 0.52}, "unpaired_electrons": {"+1": 0, "0": 1, "-1": 0}}, "structure": {"cell": {"a": 6.427, "b": 6.553, "c": 10.163, "beta": 128.8}, "sites": [["Ag", "2a", 0, 0.1536, 0], ["Ag", "2a", 0.234, 0.3205, 0.7475], ["Zn", "2a", 0.7418, 0.3142, 0.242], ["Si", "2a", 0.4979, 0.184, 0.4951], ["S", "2a", 0.1529, 0.1994, 0.4816], ["S", "2a", 0.4096, 0.3156, 0.2733], ["S", "2a", 0.6124, 0.1265, 0.0075], ["S", "2a", 0.8166, 0.3406, 0.7188]], "relaxed_in": "r²SCAN", "starting_structure": "a calculated one from the Materials Project"}, "ground_state": {"method": "r²SCAN", "program": "our DFT code", "energy_above_hull_meV_per_atom": 0, "magnetic_order": "none"}, "notes_on_the_results": {"notes": ["Aligned by the mean electrostatic potential, HSE06's valence-band top lies 0.52 eV below r²SCAN's, and its conduction-band bottom 0.20 eV above r²SCAN's, whose gap is 2.24 eV with the supercell's settings. Unless it is said below, a deep level stays put while those edges move, so its depth changes by that edge's shift.", "The charges' crossing (+1/−1) lies 2.91 eV above the valence-band top.", "At a charge of +1, it has 4 S at 2.36 to 2.39 Å, where Ag had 4 S at 2.51 to 2.58 Å. At a charge of −1, it has 3 S at 2.44 to 2.71 Å, 1 Zn at 2.49 Å and 1 Ag at 2.79 Å, where Ag had 4 S at 2.51 to 2.58 Å, and lies 1.6 Å off the site. At a charge of 0 the defect has the localised electron. 28% of its orbital is on one Si, with 29% in all on two S and 14% in all on two Zn nearby. The Si's 4 bonds to S, of 2.12 to 2.20 Å, lengthen by between 0.05 and 0.19 Å.", "These further numbers aren't settled. The distortion that traps the electron costs 0.87 eV, so that its light would peak at 2.01 eV.", "At a charge of 0 the electron is loosely trapped. In our tests such ones came out up to 1.1 eV deeper than in HSE06, so that charge's energy and levels aren't settled.", "These numbers aren't settled, and are only for information. The charges that came out stable are +1, 0 and −1. With the Fermi level at the valence-band top, the formation energy came out at 2.09 eV at a charge of 0. A localised carrier's energy is from an orbital of the distorted cell without it, and moves with its band edge from r²SCAN to HSE06. Counted from the valence-band top, the runs put the level (+1/0) at 2.88 eV and the level (0/−1) at 2.94 eV.", "With the Fermi level less than 0.79 eV above the valence-band top its energy is below zero, so it would form until it had pushed the Fermi level back."]}, "run_times": {"this_property": ["Our DFT code, r²SCAN single point (16 atoms, 36 k-points): 14 s on 4 vCPUs (AMD EPYC).", "Our DFT code, HSE06 single point with band energies (16 atoms, 36 k-points, bands at 1 k-point): 2.1 min on 16 vCPUs (AMD EPYC).", "Our DFT code, r²SCAN single point with band energies (16 atoms, 60 k-points, bands at 4 k-points): 22 s on 4 vCPUs (AMD EPYC).", "Our DFT code, r²SCAN DFPT Γ-point phonons, permittivity and Born charges with their ground state (16 atoms, 48 k-points, further k-points of its own for the field's response): 1.8 min on 16 vCPUs (AMD EPYC).", "pydefect, finite-size charge corrections, 17 runs: 2 to 3 s each on 4 vCPUs (AMD EPYC), summing to 39 s.", "Its runs, timed or not, include those on the perfect crystal, and any on an element, but not those behind its hull of competing phases."]}}